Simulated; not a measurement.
{"formula": "RbScPuBr6", "space_group": "P-31c", "property": "magnetic ground state among collinear orders", "method": {"name": "r²SCAN+U (U = 1 eV on Pu)", "program": "dft", "known_error": "Our tests don't give its error for the magnetic order of a compound of Np or Pu, and it can choose the wrong order, or give one to a crystal that really has none."}, "notes": ["The moments are spins alone, and a site's is that within a sphere whose radius is about 0.4 of its atom's shortest bond.", "The values with spin–orbit coupling rest on a further run, with no atom moved and the spins started along c. All the others leave it out. A small change in an actinide's spin doesn't show that the coupling matters little.", "The moments on plutonium are the spins alone, without the orbital moment, which opposes the spin and is usually as large or larger. The real moments on plutonium, and their order, may be quite different, or they may vanish. With five 5f electrons plutonium's real moment is about 1 μB at most, and with six it is zero, so a larger spin here doesn't mean a larger real moment."], "caution": "Some of these results are doubtful; see the notes after them.", "structure": {"cell": {"a": 7.317, "c": 15.117}, "sites": [["Rb", "2b", 0, 0, 0], ["Sc", "2c", "1/3", "2/3", 0.25], ["Pu", "2d", "2/3", "1/3", 0.25], ["Br", "12i", 0.0286, 0.3774, 0.1443]], "relaxed_in": "r²SCAN+U (U = 1 eV on Pu)", "starting_structure": "a calculated one from the Alexandria database"}, "values": {"magnetic_order": "ferromagnetic", "kind_of_order_is_decided_in_this_method": false, "net_moment_μB_per_formula_unit": 6.0, "magnetisation_T": 0.2, "site_moments_μB": {"Sc": 0.26, "Pu": 5.32}, "with_spin_orbit": {"sizes_of_spin_moments_μB": {"Sc": 0.31, "Pu": 5.11}, "net_spin_moment_μB_per_formula_unit": 5.86}, "without_it_on_the_same_k_points": {"sizes_of_spin_moments_μB": {"Sc": 0.26, "Pu": 5.32}, "net_spin_moment_μB_per_formula_unit": 6.0}, "list_of_orders": [{"order": "parallel spins", "energy_meV_per_magnetic_atom": 0}, {"order": "spins opposed in none of the Pu–Pu pairs at 7.26 Å, none at 7.35 Å and half at 8.64 Å", "energy_meV_per_magnetic_atom": 0.0}, {"order": "spins opposed in none of the Pu–Pu pairs at 7.26 Å, all at 7.35 Å and none at 8.64 Å", "energy_meV_per_magnetic_atom": 1.6}, {"order": "spins opposed in none of the Pu–Pu pairs at 7.26 Å, all at 7.35 Å and all at 8.64 Å", "energy_meV_per_magnetic_atom": 1.6}, {"order": "spins opposed in all of the Pu–Pu pairs at 7.26 Å, half at 7.35 Å and half at 8.64 Å", "energy_meV_per_magnetic_atom": 1.7}]}, "ground_state": {"method": "r²SCAN+U", "program": "dft", "energy_above_hull_meV_per_atom": 5}, "notes_on_the_results": {"notes": ["By their coarse meshes of k-points, the list's energies can be several meV off.", "The magnetic order is undecided, since the lowest states are too close to rank with confidence. One of them has opposed spins and no net moment, and the values are for another.", "This is the lowest state found from 11 collinear starts. The list's distances and energies, per Pu, are from rougher runs with fewer k-points, on the structure relaxed from parallel spins. With the full k-points, and relaxed only where that promised a gain, the best other state lies within 0.1 meV per Pu of it. The list leaves out further states, from +1.6 up.", "An order of the f orbitals strains the crystal by up to 0.8% and shifts atoms by up to 0.08 Å, which is averaged out in the structure that is given. Before that averaging, Pu has 6 Br at 2.95 to 3.00 Å.", "The electrons with a U may settle in several states, and this is the lowest that a search found in this cell. The orbitals with a U have less symmetry than the starting structure, and the atoms were free to follow."]}}